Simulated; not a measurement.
{"formula": "EuRuOsP2", "space_group": "I-4m2", "property": "Bader charges", "method": {"name": "r²SCAN, with Bader's analysis of the density", "program": "our DFT code", "known_error": "In our tests on over 100 crystals, our DFT code's and VASP's mean charges of an element differed by 0.01 e in the median, and by about 0.3 e at most, in perchlorates, where our DFT code's match a calculation with all the electrons."}, "notes": ["A Bader charge is not an oxidation state: in a salt it's usually smaller, and in an alloy it also counts how the atoms share the space.", "Our own script averages the atoms' charges, and gives any maximum of the density on a bond between two like atoms of a non-metal or metalloid to those atoms.", "Electrons between the atoms, as in an electride, count as an atom's unless the density has a maximum there.", "The values leave out spin–orbit coupling.", "The remaining notes are on the crystal's structure and ground state.", "r²SCAN puts Eu's filled 4f levels too high, which narrows the gap of a compound of divalent Eu or closes it, and its volume can be 5% too small.", "r²SCAN can choose the wrong magnetic order in a metal."], "structure": {"cell": {"a": 4.039, "c": 10.763}, "sites": [["Eu", "2a", 0, 0, 0], ["Ru", "2c", 0, 0.5, 0.25], ["Os", "2d", 0, 0.5, 0.75], ["P", "4e", 0, 0, 0.3558]], "relaxed_in": "r²SCAN", "starting_structure": "a calculated one from the Open Quantum Materials Database"}, "values": {"mean_charges_e": {"Eu": 1.42, "Ru": -0.16, "Os": -0.33, "P": -0.47}, "mean_basin_volumes_Å3": {"Eu": 18.9, "Ru": 16.2, "Os": 18.3, "P": 17.2}}, "ground_state": {"method": "r²SCAN", "program": "our DFT code", "energy_above_hull_meV_per_atom": 0, "magnetic_order": "ferromagnetic"}, "run_times": {"this_property": ["Our DFT code, r²SCAN single point with Bader charges (5 atoms, 972 k-points, spin-polarised): 34 s on 4 vCPUs (AMD EPYC)."]}}